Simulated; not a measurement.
{"formula": "Cu4CdZnSn2S8", "space_group": "P-42m", "property": "shifts of the vibrations at Γ with pressure", "method": {"name": "harmonic modes at Γ, from force constants by perturbation theory in r²SCAN, in cells with 1% less and more volume, with the shape and atoms relaxed", "program": "The DFT code, with our own scripts for the modes and their slopes", "known_error": "In our tests on 14 insulators without moments, half of 62 measured slopes, all under 10 cm⁻¹ per GPa, were met within 0.4, and nine in ten within 1.1."}, "notes": ["A Grüneisen parameter is −d ln ν/d ln V, and a slope is that times the frequency over the bulk modulus, both at zero pressure and 0 K.", "In our tests, two codes' Grüneisen parameters differed by up to 0.15 for lines above 170 cm⁻¹, and mostly by up to 0.4 for those from 90 to 150, and none under 90 was compared. For a line near 90 cm⁻¹ that pressure softens fast, they were −5.9 and −4.4.", "Polar modes are taken at their transverse frequencies.", "The values leave out spin–orbit coupling.", "The remaining notes are on the crystal's structure and ground state.", "r²SCAN puts Cu's and Ag's filled d levels too high, so such a compound's gap is typically 0.6 to 1.1 eV too narrow, and can close."], "structure": {"cell": {"a": 5.488, "c": 10.894}, "sites": [["Cu", "4m", 0, 0.5, 0.256], ["Cd", "1a", 0, 0, 0], ["Zn", "1b", 0.5, 0.5, 0.5], ["Sn", "1c", 0, 0, 0.5], ["Sn", "1d", 0.5, 0.5, 0], ["S", "4n", 0.2569, 0.2569, 0.142], ["S", "4n", 0.2558, 0.2558, 0.6303]], "relaxed_in": "r²SCAN", "starting_structure": "a calculated one from the Materials Project"}, "values": {"highest_mode_slope_cm-1_per_GPa": 5.9, "highest_mode_gruneisen_parameter": 1.23, "least_gruneisen_parameter_of_modes_from_50_cm-1": -1.4, "modes": [{"frequency_cm-1": 53, "symmetry": "E", "allowed_in": "Raman and infrared", "gruneisen_parameter": -1.4, "slope_cm-1_per_GPa": -1.0, "kinetic_energy_and_motion": "Cd 36%, Cu 30%, S 18%"}, {"frequency_cm-1": 63, "symmetry": "E", "allowed_in": "Raman and infrared", "gruneisen_parameter": -0.3, "slope_cm-1_per_GPa": -0.3, "kinetic_energy_and_motion": "Cu 62%, S 19%"}, {"frequency_cm-1": 68, "symmetry": "A2", "allowed_in": "neither Raman nor infrared", "gruneisen_parameter": -0.9, "slope_cm-1_per_GPa": -0.8, "kinetic_energy_and_motion": "Cu 88%"}, {"frequency_cm-1": 68, "symmetry": "B2", "allowed_in": "Raman and infrared", "gruneisen_parameter": -0.9, "slope_cm-1_per_GPa": -0.8, "kinetic_energy_and_motion": "Cd 55%, Sn 26%"}, {"frequency_cm-1": 72, "symmetry": "E", "allowed_in": "Raman and infrared", "gruneisen_parameter": -0.7, "slope_cm-1_per_GPa": -0.7, "kinetic_energy_and_motion": "Cu 33%, Sn 29%, Zn 21%"}, {"frequency_cm-1": 78, "symmetry": "B1", "allowed_in": "Raman", "gruneisen_parameter": 0.5, "slope_cm-1_per_GPa": 0.5, "kinetic_energy_and_motion": "Cu 91%"}, {"frequency_cm-1": 85, "symmetry": "E", "allowed_in": "Raman and infrared", "gruneisen_parameter": -0.3, "slope_cm-1_per_GPa": -0.4, "kinetic_energy_and_motion": "Cu 44%, Sn 33%"}, {"frequency_cm-1": 91, "symmetry": "B2", "allowed_in": "Raman and infrared", "gruneisen_parameter": -0.1, "slope_cm-1_per_GPa": -0.1, "kinetic_energy_and_motion": "Sn 44%, Zn 38%"}, {"frequency_cm-1": 99, "symmetry": "E", "allowed_in": "Raman and infrared", "gruneisen_parameter": 0.6, "slope_cm-1_per_GPa": 0.8, "kinetic_energy_and_motion": "Cu 56%, Sn 18%"}, {"frequency_cm-1": 115, "symmetry": "A1", "allowed_in": "Raman", "gruneisen_parameter": 1.9, "slope_cm-1_per_GPa": 2.9, "kinetic_energy_and_motion": "Cu 95%"}, {"frequency_cm-1": 120, "symmetry": "B2", "allowed_in": "Raman and infrared", "gruneisen_parameter": 1.6, "slope_cm-1_per_GPa": 2.6, "kinetic_energy_and_motion": "Sn 48%, S 23%, Zn 18%"}, {"frequency_cm-1": 144, "symmetry": "B2", "allowed_in": "Raman and infrared", "gruneisen_parameter": 2.3, "slope_cm-1_per_GPa": 4.4, "kinetic_energy_and_motion": "Cu 70%"}, {"frequency_cm-1": 144, "symmetry": "E", "allowed_in": "Raman and infrared", "gruneisen_parameter": 2.1, "slope_cm-1_per_GPa": 4.1, "kinetic_energy_and_motion": "Cu 57%, Sn 19%, Cd 18%"}, {"frequency_cm-1": 159, "symmetry": "E", "allowed_in": "Raman and infrared", "gruneisen_parameter": 1.8, "slope_cm-1_per_GPa": 3.8, "kinetic_energy_and_motion": "Cu 41%, Zn 34%, Sn 19%"}, {"frequency_cm-1": 229, "symmetry": "E", "allowed_in": "Raman and infrared", "gruneisen_parameter": 2.72, "slope_cm-1_per_GPa": 8.3, "kinetic_energy_and_motion": "S 73%, Cu 22%; stretches Cu–S"}, {"frequency_cm-1": 242, "symmetry": "E", "allowed_in": "Raman and infrared", "gruneisen_parameter": 2.7, "slope_cm-1_per_GPa": 8.8, "kinetic_energy_and_motion": "S 79%, Cu 21%; stretches Cu–S"}, {"frequency_cm-1": 265, "symmetry": "A1", "allowed_in": "Raman", "gruneisen_parameter": 1.7, "slope_cm-1_per_GPa": 6.0, "kinetic_energy_and_motion": "S 95%; stretches Cu–S"}, {"frequency_cm-1": 266, "symmetry": "A2", "allowed_in": "neither Raman nor infrared", "gruneisen_parameter": 2.24, "slope_cm-1_per_GPa": 8.0, "kinetic_energy_and_motion": "S 88%; stretches Cu–S"}, {"frequency_cm-1": 267, "symmetry": "E", "allowed_in": "Raman and infrared", "gruneisen_parameter": 2.05, "slope_cm-1_per_GPa": 7.3, "kinetic_energy_and_motion": "S 84%; stretches Zn–S"}, {"frequency_cm-1": 275, "symmetry": "B2", "allowed_in": "Raman and infrared", "gruneisen_parameter": 1.62, "slope_cm-1_per_GPa": 6.0, "kinetic_energy_and_motion": "S 68%, Zn 15%; stretches Zn–S"}, {"frequency_cm-1": 276, "symmetry": "A2", "allowed_in": "neither Raman nor infrared", "gruneisen_parameter": 1.87, "slope_cm-1_per_GPa": 6.9, "kinetic_energy_and_motion": "S 100%; stretches Cu–S"}, {"frequency_cm-1": 276, "symmetry": "E", "allowed_in": "Raman and infrared", "gruneisen_parameter": 1.92, "slope_cm-1_per_GPa": 7.1, "kinetic_energy_and_motion": "S 87%"}, {"frequency_cm-1": 286, "symmetry": "B1", "allowed_in": "Raman", "gruneisen_parameter": 1.94, "slope_cm-1_per_GPa": 7.5, "kinetic_energy_and_motion": "S 92%; stretches Cu–S"}, {"frequency_cm-1": 291, "symmetry": "B2", "allowed_in": "Raman and infrared", "gruneisen_parameter": 1.64, "slope_cm-1_per_GPa": 6.4, "kinetic_energy_and_motion": "S 84%"}, {"frequency_cm-1": 292, "symmetry": "A1", "allowed_in": "Raman", "gruneisen_parameter": 1.4, "slope_cm-1_per_GPa": 5.5, "kinetic_energy_and_motion": "S 100%"}, {"frequency_cm-1": 298, "symmetry": "B1", "allowed_in": "Raman", "gruneisen_parameter": 1.7, "slope_cm-1_per_GPa": 6.8, "kinetic_energy_and_motion": "S 99%; stretches Cu–S"}, {"frequency_cm-1": 312, "symmetry": "A1", "allowed_in": "Raman", "gruneisen_parameter": 1.39, "slope_cm-1_per_GPa": 5.8, "kinetic_energy_and_motion": "S 100%"}, {"frequency_cm-1": 323, "symmetry": "E", "allowed_in": "Raman and infrared", "gruneisen_parameter": 1.37, "slope_cm-1_per_GPa": 6.0, "kinetic_energy_and_motion": "S 82%, Sn 18%"}, {"frequency_cm-1": 325, "symmetry": "A1", "allowed_in": "Raman", "gruneisen_parameter": 1.34, "slope_cm-1_per_GPa": 5.8, "kinetic_energy_and_motion": "S 100%"}, {"frequency_cm-1": 331, "symmetry": "E", "allowed_in": "Raman and infrared", "gruneisen_parameter": 1.39, "slope_cm-1_per_GPa": 6.2, "kinetic_energy_and_motion": "S 82%, Sn 17%"}, {"frequency_cm-1": 346, "symmetry": "B2", "allowed_in": "Raman and infrared", "gruneisen_parameter": 1.38, "slope_cm-1_per_GPa": 6.4, "kinetic_energy_and_motion": "S 85%"}, {"frequency_cm-1": 356, "symmetry": "B2", "allowed_in": "Raman and infrared", "gruneisen_parameter": 1.23, "slope_cm-1_per_GPa": 5.9, "kinetic_energy_and_motion": "S 79%, Sn 19%"}], "bulk_modulus_GPa": 74, "percent_change_of_axes_for_1_percent_of_volume": {"a": 0.33, "c": 0.34}}, "ground_state": {"method": "r²SCAN", "program": "dft", "energy_above_hull_meV_per_atom": 10, "magnetic_order": "none"}, "notes_on_the_results": {"notes": ["A separate calculation of its harmonic spectrum, by frozen waves, found no imaginary mode at its own wavevectors."]}, "run_times": {"this_property": ["r²SCAN relaxation in a fixed cell, 5 runs (16 atoms, 128 k-points): from 11 s (1 step) to 27 s (3 steps) on 16 vCPUs, summing to 88 s.", "r²SCAN DFPT Γ-point phonons with their ground state, 4 runs (16 atoms): from 58 s (128 k-points) to 7.0 min (486 k-points) on 16 vCPUs, summing to 19 min.", "Together these used 5.4 vCPU-hours."]}}